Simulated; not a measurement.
{"formula": "Y2Ru2Ga2C", "space_group": "C2/m", "property": "Mössbauer parameters", "of": {"nucleus": "99Ru"}, "method": {"name": "r²SCAN", "program": "dft", "known_error": "In our tests its isomer shifts missed 11 measured ones by 0.06 mm/s on average, of a range of 1.9."}, "notes": ["The parameters are for atoms at rest. Velocities are for the γ ray of 89.4 keV. The coupling is eQVzz, for the excited level's tabulated quadrupole moment Q of +231 mb (Stone, IAEA, INDC(NDS)-0833, 2021).", "The isomer shift is against Ru metal, from the density at the nucleus by a straight line that is fitted to the measured shifts of 11 sites. Four of those are complex ions, which we calculated in salts of our own choice. We haven't compared this nucleus's calculated couplings with measured ones."], "values": {"sites": {"Ru": {"isomer_shift_mm_per_s": -0.13, "quadrupole_coupling_mm_per_s": -0.05, "Vzz_1e21_V_per_m2": -0.65, "asymmetry": 0.53, "Vzz_axis": "at 80° to its shortest bond (to C)"}}}, "structure": {"cell": {"a": 11.037, "b": 4.07, "c": 7.029, "beta": 128.22}, "sites": [["Y", "4i", 0.4383, 0, 0.7091], ["Ru", "4i", 0.1983, 0, 0.0937], ["Ga", "4i", 0.1514, 0, 0.6949], ["C", "2a", 0, 0, 0]], "relaxed_in": "r²SCAN", "starting_structure": "a calculated one from the Alexandria database"}, "ground_state": {"method": "r²SCAN", "program": "dft", "energy_above_hull_meV_per_atom": 0, "magnetic_order": "none"}, "notes_on_the_results": {"notes": ["By Löwdin's projections, Ru's d orbitals hold 7.29 electrons, and dxy + dx²−y² − (dxz + dyz)/2 − dz² is −0.14, with z along the axis of Vzz. These counts move charge from anions to cations, so they compare only between sites with like neighbours, and to about 0.03 electron. A positive imbalance makes Vzz more positive, but uneven p orbitals, which aren't counted, often outweigh it."]}, "run_times": {"this_property": ["r²SCAN single point with electric field gradients, 2 runs (7 atoms): 13 s (1,728 k-points) and 26 s (3,200 k-points) on 16 vCPUs (AMD EPYC).", "r²SCAN single point (7 atoms, 720 k-points): 16 s on 16 vCPUs (AMD EPYC).", "Together these used 15 vCPU-minutes."]}}